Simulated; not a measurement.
{"formula": "Ta2NbV", "space_group": "P4/mmm", "property": "orbital make-up of the electronic states", "method": {"name": "r²SCAN, with Löwdin's projections of the states", "program": "our DFT code", "known_error": "In our tests on 61 crystals, our DFT code and VASP agreed within 0.05 eV on a centre and 1 point on a share nine times in ten, but another choice of orbitals often changes a share by 10 to 60% of itself, and typically moves a centre by 0.1 eV, or by 0.3 for an early metal's d and 0.7 for a metal's p."}, "notes": ["Our DFT code projects the states on free atoms' orbitals, made orthogonal by Löwdin's method, and our own script averages over energy, so counts and shares are approximate.", "A shell's centre is the mean energy of the middle 80% of its filled states, over all its element's atoms, and its marks are the means around their 10% and 90% points. Its count includes its share of the bonds, so a formally empty shell has one too.", "Energies are from the Fermi level, and states are counted down to −17 eV. A shell may have gaps between its marks, so its centre is a mean and needn't be a level. Weight in a distant band can pull a mark far out, and the centre too.", "Densities of states are of both spins, and are converged to about 5%, except beside narrow peaks and in dips. Those at the Fermi level are averaged over about 0.1 eV, so beside a steep edge they take in its tail.", "The rest of the states lies in shells that aren't named, such as most elements' outer s, or in no orbital, as between the atoms. Most metals' empty p shells aren't projected on, so their neighbours' counts and shares take in part of that weight.", "These states are calculated without spin–orbit coupling, which would split Ta 5d.", "The remaining notes are on the crystal's structure and ground state.", "r²SCAN can give a metal moments that are too large, or that the real one lacks, and can choose the wrong order."], "values": {"filled_shells": {"Ta 5d": {"electrons_per_atom": 4.0, "centre_eV": -1.85, "lower_mark_eV": -3.6, "upper_mark_eV": -0.4}, "Nb 4d": {"electrons_per_atom": 4.4, "centre_eV": -1.77, "lower_mark_eV": -3.7, "upper_mark_eV": -0.4}, "V 3d": {"electrons_per_atom": 3.8, "centre_eV": -1.57, "lower_mark_eV": -3.3, "upper_mark_eV": -0.4}}, "states_at_the_fermi_level_per_eV_per_atom": 1.23, "mean_states_per_eV_per_atom_in_ranges_from_the_fermi_level": {"−1.5 to 0 eV": 1.37, "−0.3 to 0 eV": 1.27, "0 to 0.3 eV": 1.09, "0 to 1.5 eV": 0.7}, "shares_at_the_fermi_level_percent": {"Ta 5d": 41, "V 3d": 26, "Nb 4d": 20, "the rest": 14}, "states_at_the_fermi_level_per_eV_per_atom_of_its_element": {"Ta 5d": 1.0, "Nb 4d": 0.98, "V 3d": 1.25}}, "structure": {"cell": {"a": 3.268, "c": 6.411}, "sites": [["Ta", "2g", 0, 0, 0.2595], ["Nb", "1c", 0.5, 0.5, 0], ["V", "1d", 0.5, 0.5, 0.5]], "relaxed_in": "r²SCAN", "starting_structure": "a calculated one from the Alexandria database"}, "ground_state": {"method": "r²SCAN", "program": "our DFT code", "energy_above_hull_meV_per_atom": 63, "magnetic_order": "antiferromagnetic"}, "notes_on_the_results": {"notes": ["Within 1.5 eV of the Fermi level the density of states, per eV and atom and averaged over about 0.1 eV, is highest (1.59) at −1.35 eV. It stays above half of that from −1.93 to +0.58 eV, which reaches beyond those 1.5 eV. Within 1.5 eV of the Fermi level it is lowest (0.43) at +1.00 eV."]}, "run_times": {"this_property": ["Our DFT code, r²SCAN single point with density of states (8 atoms, 8×8×8 k-mesh, 15×15×15 k-mesh for the density of states, spin-polarised): 28 s on 16 vCPUs (Intel Xeon)."]}}